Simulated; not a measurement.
{"formula": "Hg3Tl4O2", "space_group": "C2/m", "property": "Bader charges", "method": {"name": "r²SCAN+rVV10, with Bader's analysis of the density", "program": "our DFT code", "known_error": "In our tests on over 100 crystals, our DFT code's and VASP's mean charges of an element differed by 0.01 e in the median, and by about 0.3 e at most, in perchlorates, where our DFT code's match a calculation with all the electrons."}, "notes": ["Sites are numbered by element in the order of the structure's list, and are given only where an element's atoms differ by 0.05 e or more.", "A Bader charge is not an oxidation state: in a salt it's usually smaller, and in an alloy it also counts how the atoms share the space.", "Our own script averages the atoms' charges, and gives any maximum of the density on a bond between two like atoms of a non-metal or metalloid to those atoms.", "Electrons between the atoms, as in an electride, count as an atom's unless the density has a maximum there.", "The values leave out spin–orbit coupling."], "caution": "The crystal's structure or ground state is in some doubt; see the notes after the results.", "values": {"mean_charges_e": {"Hg": -0.06, "Tl": 0.61, "O": -1.12}, "charges_of_unlike_sites_e": {"Tl1": 0.72, "Tl2": 0.49}, "mean_basin_volumes_Å3": {"Hg": 30.8, "Tl": 26.0, "O": 13.8}}, "structure": {"cell": {"a": 16.486, "b": 3.46, "c": 8.197, "beta": 106.58}, "sites": [["Hg", "2a", 0, 0, 0], ["Hg", "4i", 0.1537, 0, 0.4955], ["Tl", "4i", 0.203, 0, 0.1429], ["Tl", "4i", 0.4455, 0, 0.2831], ["O", "4i", 0.3281, 0, 0.0612]], "relaxed_in": "r²SCAN+rVV10", "starting_structure": "a calculated one from the Alexandria database"}, "ground_state": {"method": "r²SCAN+rVV10", "program": "our DFT code", "energy_above_hull_meV_per_atom": 88, "magnetic_order": "none"}, "notes_on_the_results": {"notes": ["The remaining notes are on the crystal's structure and ground state.", "The ground state's bands, in r²SCAN+rVV10, touch or overlap only slightly, and that functional can close a real gap."]}, "run_times": {"this_property": ["Our DFT code, r²SCAN+rVV10 single point with Bader charges (9 atoms, 192 k-points): 30 s on 4 vCPUs (Intel Xeon)."]}}